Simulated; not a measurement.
{"formula": "CuAuBi", "space_group": "P-3m1", "property": "one free layer's structure and bands, and the energy to peel it off the crystal", "method": {"name": "r²SCAN+rVV10", "program": "dft", "known_error": "In our tests its exfoliation energies lay within the wide scatter of measurements for three crystals and 35% under the one measurement for a fourth, and of gapless layers only graphene has been compared, whose work function it put 0.3 eV too low."}, "notes": ["Energies are for each Å² that the layer has in the crystal.", "The layer's values leave out spin–orbit coupling.", "The layer was relaxed with about 14 Å of vacuum between its images, keeping its symmetry, and wasn't tested for distortions or unstable vibrations. Its cell is converged to about 0.3% by its stress, with any steps made between relaxations in fixed cells.", "The space group and the ground state are the bulk crystal's, as are the sizes of the errors in the later notes, though their warnings about the method hold for the layer too."], "caution": "Some of these results are doubtful; see the notes after them.", "values": {"exfoliation_energy_meV_per_Å2": 62.3, "exfoliation_energy_meV_per_atom": 150, "layer_band_gap_eV": 0.0, "layer_states_at_fermi_level_per_eV_per_atom": 0.4, "layer_work_function_eV": 3.92, "layer_magnetic_order": "none", "layer_thickness_between_outermost_nuclei_Å": 5.54, "layer_strain_when_freed_percent": 2.2, "layer_spacing_in_the_crystal_Å": 8.54, "shortest_contact_between_layers_Å": 3.48}, "structure": {"free_layer": {"layer_group_in_its_standard_setting": "p-3m1", "cell": {"a": 4.181, "b": 4.181, "gamma": 120.0}, "columns": ["element", "x", "y", "height_Å"], "atoms": [["Cu", 0.3333, 0.6667, -0.07], ["Cu", 0.6667, 0.3333, 0.07], ["Au", 0.0, 0.0, -1.384], ["Au", 0.0, 0.0, 1.384], ["Bi", 0.6667, 0.3333, -2.771], ["Bi", 0.3333, 0.6667, 2.771]], "relaxed_in": "r²SCAN+rVV10"}, "bulk_crystal": {"cell": {"a": 4.09, "c": 8.537}, "sites": [["Cu", "2d", "1/3", "2/3", 0.0161], ["Au", "2c", 0, 0, 0.1651], ["Bi", "2d", "1/3", "2/3", 0.6495]], "relaxed_in": "r²SCAN+rVV10", "starting_structure": "a calculated one from the Alexandria database"}}, "ground_state": {"method": "r²SCAN+rVV10", "program": "dft", "energy_above_hull_meV_per_atom": 84, "magnetic_order": "none"}, "notes_on_the_results": {"notes": ["The shortest contact between the crystal's layers is Bi–Bi, which may be partly a chemical bond, unlike those in the van der Waals crystals of our tests."]}, "run_times": {"this_property": ["r²SCAN+rVV10 single point, 6 runs (6 atoms, 1,568 k-points): 7 to 26 s each on 16 vCPUs (AMD EPYC), summing to 97 s.", "r²SCAN+rVV10 single point, 4 runs (6 atoms, cell with vacuum): from 8 s (196 k-points) to 11 s (196 k-points, spin-polarised) on 4 vCPUs (AMD EPYC), summing to 38 s.", "r²SCAN+rVV10 relaxation in a fixed cell, 5 runs (6 atoms, 196 k-points, cell with vacuum): from 7 s (5 steps) to 10 s (6 steps) on 16 vCPUs, summing to 44 s.", "r²SCAN+rVV10 single point with band energies (6 atoms, 169 k-points, bands at 102 k-points, cell with vacuum): 10 s on 16 vCPUs (AMD EPYC).", "Together these used 43 vCPU-minutes."]}}